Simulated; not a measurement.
{"formula": "CsMoO2F3", "space_group": "Imma", "property": "phonon spectrum", "method": {"name": "harmonic phonons by finite displacements in r²SCAN", "program": "Our DFT code for the forces and phonopy 4.13 for the interpolation, with our own scripts for the force constants and sums", "known_error": "In our tests of r²SCAN, 11 of 136 crystals with a measured structure had an imaginary mode, and in 7 crystals whose lowest mode was at 20i to 73i cm⁻¹, VASP's lay within 9 cm⁻¹ of it."}, "notes": ["The force constants are from frozen waves at 5 distinct wavevectors, on a superlattice that is at least 11 Å across.", "The LO–TO splitting is from Born charges and ε∞ found by perturbation theory in our DFT code with r²SCAN.", "The optical frequencies at Γ are without the shift of the longitudinal modes.", "The zone's boundary is listed only where a wave doubles the cell.", "The dispersion's lines are in the reciprocal axes of the conventional cell, and run from Γ up to the wave that doubles the primitive cell. A point with * is interpolated, which is least sure for the lowest branches, and can make a real mode imaginary. At ζ = 0 the longitudinal modes have their shift for that direction. A mode with * that lies below the lowest calculated one may be the interpolation's own error.", "A negative frequency is an imaginary one.", "Wavevectors q are in the reciprocal axes of the conventional cell.", "The remaining notes are on the crystal's structure and ground state.", "In a wide-gap oxide of Ti, V, Nb, Ta, Mo or W, the gap in r²SCAN is typically 0 to 15% below the measured edge of absorption, by our tests."], "caution": "Some of these results are doubtful; see the notes after them.", "structure": {"cell": {"a": 5.615, "b": 6.411, "c": 14.268}, "sites": [["Cs", "4e", 0, 0.25, 0.6299], ["Mo", "4e", 0, 0.25, 0.135], ["O", "8i", 0.2355, 0.25, 0.0605], ["F", "4c", 0.25, 0.25, 0.25], ["F", "8h", 0, 0.0394, 0.8333]], "relaxed_in": "r²SCAN", "starting_structure": "a measured one from the Crystallography Open Database"}, "values": {"has_imaginary_modes": true, "most_imaginary_frequency_cm-1": -40, "most_imaginary_at": "q = (1/2, 0, 1/2)", "highest_frequency_cm-1": 1019, "optical_frequencies_at_gamma_cm-1": [-36, -33, 24, 39, 40, 45, 58, 66, 72, 74, 75, 104, 150, 154, 158, 167, 177, 184, 205, 253, 262, 277, 282, 283, 300, 303, 308, 391, 404, 410, 448, 572, 578, 596, 606, 937, 939, 994, 1010], "highest_longitudinal_frequency_at_gamma_cm-1": 1018, "frequencies_at_zone_boundary_cm-1": {"q = (1/2, 0, 1/2)": [-40, -40, 10, 25, 52, 53, 57, 58, 64, 65, 74, 75, 111, 117, 120, 120, 142, 143, 188, 189, 231, 234, 236, 245, 285, 292, 296, 297, 306, 306, 383, 390, 427, 433, 575, 576, 595, 597, 958, 983, 996, 1004], "q = (0, 0, 1)": [-40, -32, 11, 23, 24, 32, 36, 45, 51, 53, 64, 64, 73, 88, 106, 152, 156, 157, 161, 175, 190, 205, 254, 265, 282, 287, 289, 292, 306, 306, 398, 403, 410, 472, 571, 579, 605, 623, 928, 947, 1007, 1019], "q = (0, 1/2, 1/2)": [-40, -20, -16, 33, 39, 41, 41, 47, 55, 64, 70, 77, 77, 92, 104, 148, 152, 157, 164, 172, 187, 204, 246, 264, 270, 281, 300, 304, 305, 307, 392, 401, 410, 442, 576, 595, 613, 655, 933, 942, 998, 1009], "q = (1/2, 1/2, 0)": [20, 20, 26, 26, 51, 51, 61, 61, 64, 64, 71, 71, 116, 116, 123, 123, 140, 140, 182, 182, 229, 229, 237, 237, 287, 287, 295, 295, 312, 312, 384, 384, 424, 424, 577, 577, 616, 616, 970, 970, 995, 995]}, "dispersion_cm-1": {"(ζ, 0, 0)": {"ζ = 0": [-36, -33, 0, 0, 0, 24, 39, 40, 45, 58, 66, 74, 75, 88, 104, 150, 154, 167, 177, 179, 184, 253, 259, 262, 277, 282, 283, 300, 303, 308, 391, 404, 431, 448, 572, 578, 596, 606, 937, 994, 994, 1010], "ζ = 5/12*": [-44, -34, 19, 22, 47, 50, 57, 61, 62, 71, 72, 73, 103, 110, 124, 127, 141, 144, 186, 191, 226, 238, 240, 244, 285, 287, 297, 300, 304, 307, 383, 391, 430, 432, 575, 576, 596, 596, 956, 988, 995, 1004], "ζ = 1/2*": [-43, -37, 5, 26, 52, 52, 54, 58, 62, 69, 73, 76, 111, 117, 120, 121, 141, 144, 187, 190, 230, 235, 239, 242, 285, 291, 297, 297, 305, 306, 383, 390, 427, 433, 575, 576, 595, 597, 958, 983, 995, 1005], "ζ = 1": [-40, -32, 11, 23, 24, 32, 36, 45, 51, 53, 64, 64, 73, 88, 106, 152, 156, 157, 161, 175, 190, 205, 254, 265, 282, 287, 289, 292, 306, 306, 398, 403, 410, 472, 571, 579, 605, 623, 928, 947, 1007, 1019]}, "(0, ζ, 0)": {"ζ = 0": [-36, -33, 0, 0, 0, 24, 39, 45, 58, 66, 72, 74, 74, 75, 104, 150, 154, 158, 167, 177, 184, 205, 253, 262, 277, 282, 298, 301, 303, 308, 391, 404, 410, 448, 572, 596, 606, 652, 937, 939, 994, 1010], "ζ = 1/2*": [-38, -25, 7, 28, 32, 36, 50, 50, 52, 67, 71, 75, 77, 93, 104, 148, 152, 157, 164, 172, 187, 204, 246, 264, 270, 281, 301, 304, 305, 307, 392, 401, 410, 442, 575, 595, 616, 654, 933, 942, 997, 1010], "ζ = 1": [-40, -32, 11, 23, 24, 32, 36, 45, 51, 53, 64, 64, 73, 88, 106, 152, 156, 157, 161, 175, 190, 205, 254, 265, 282, 287, 289, 292, 306, 306, 398, 403, 410, 472, 571, 579, 605, 623, 928, 947, 1007, 1019]}, "(0, 0, ζ)": {"ζ = 0": [-36, -33, 0, 0, 0, 24, 39, 40, 45, 58, 66, 72, 75, 90, 104, 150, 154, 158, 167, 177, 191, 205, 253, 262, 282, 283, 287, 300, 303, 308, 398, 404, 410, 472, 572, 578, 596, 630, 937, 939, 1010, 1018], "ζ = 1/2*": [-36, -34, 10, 21, 21, 31, 32, 39, 44, 57, 61, 69, 82, 86, 105, 151, 154, 157, 164, 176, 190, 205, 254, 264, 282, 285, 287, 296, 305, 307, 398, 403, 410, 472, 571, 578, 600, 627, 931, 945, 1008, 1018], "ζ = 1": [-40, -32, 11, 23, 24, 32, 36, 45, 51, 53, 64, 64, 73, 88, 106, 152, 156, 157, 161, 175, 190, 205, 254, 265, 282, 287, 289, 292, 306, 306, 398, 403, 410, 472, 571, 579, 605, 623, 928, 947, 1007, 1019]}}, "density_of_states": {"bin_width_cm-1": 100, "percent_of_modes": [27, 17, 17, 10, 5, 5, 4, 0, 0, 7, 3], "percent_imaginary": 4.6}, "mean_frequency_cm-1": null, "zero_point_energy_meV_per_atom": null, "vibrational_entropy_J_per_K_mol_atoms": null, "isochoric_heat_capacity_J_per_K_mol_atoms": null}, "ground_state": {"method": "r²SCAN", "program": "our DFT code", "energy_above_hull_meV_per_atom": 0, "magnetic_order": "none"}, "notes_on_the_results": {"notes": ["There are imaginary modes at 4 of the 5 wavevectors that were calculated. The lowest calculated mode is 40i cm⁻¹ at q = (1/2, 0, 1/2). It has 43% of its kinetic energy on F, 41% on Cs and 16% on O. F moves furthest. So the crystal would distort at 0 K, unless zero-point motion prevents it. Heat can make such a structure stable, which harmonic phonons can't show.", "The sums over the modes don't count as values, since they need every mode to be real. With every imaginary mode, which is 4.6% of all, taken as a real one of the same size, the sums over the zone give a mean frequency of 293 cm⁻¹, a zero-point energy of 54.4 meV per atom, and at 298 K an entropy of 32.2 and a heat capacity of 20.3 J/(K·mol of atoms). The lowest gap in the spectrum runs from 313 to 383 cm⁻¹."]}, "run_times": {"this_property": ["Our DFT code, r²SCAN single point, 17 runs (14 atoms, 4×4×4 k-mesh): 15 to 32 s each on 4 vCPUs (AMD EPYC), summing to 7.3 min.", "Our DFT code, r²SCAN single point, 46 runs (28 atoms, 32 k-points): 11 to 25 s each on 16 vCPUs, summing to 13 min.", "Our DFT code, r²SCAN DFPT permittivity and Born charges with their ground state (14 atoms, 32 k-points, further k-points of its own for the field's response): 10 s on 16 vCPUs (AMD EPYC).", "phonopy, phonon spectrum and thermal properties from given force constants (14 atoms): 6 s on 4 vCPUs (AMD EPYC).", "phonopy, phonon density of states from given force constants (14 atoms): 3 s on 4 vCPUs (AMD EPYC).", "phonopy, phonon dispersion from given force constants (14 atoms): 1 s on 4 vCPUs (AMD EPYC).", "Together these used 4.1 vCPU-hours."]}}